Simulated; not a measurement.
{"formula": "K3BeZr6Cl15", "space_group": "C2/c", "property": "band gap", "method": {"name": "HSE06, without phonons or spin–orbit coupling, but for the values that name the coupling", "program": "dft", "known_error": "In our tests on 150 semiconductors to which it gave 1 to 4 eV, HSE06 missed the measured gap by 0.3 eV on average, and was up to about 1 eV too narrow in ionic ones."}, "notes": ["Coordinates of k are in the reciprocal axes of the conventional cell."], "values": {"band_gap_eV": 1.6, "gap_type": "indirect, but nearly direct", "valence_top_at": "Γ", "conduction_bottom_at": "zone-boundary point k = (1, 0, 0)", "least_direct_gap_eV": 1.63, "least_direct_gap_at": "zone-boundary point k = (1, 0, 0)", "band_gap_with_spin_orbit_eV": 1.6}, "structure": {"cell": {"a": 16.26, "b": 11.357, "c": 13.969, "beta": 92.52}, "sites": [["K", "4e", 0, 0.0573, 0.25], ["K", "8f", 0.1142, 0.2415, 0.5636], ["Be", "4c", 0.25, 0.25, 0], ["Zr", "8f", 0.1335, 0.1343, 0.9996], ["Zr", "8f", 0.1867, 0.3883, 0.0973], ["Zr", "8f", 0.197, 0.3485, 0.8631], ["Cl", "4a", 0, 0, 0], ["Cl", "8f", 0.048, 0.2729, 0.104], ["Cl", "8f", 0.0642, 0.2203, 0.8471], ["Cl", "8f", 0.12, 0.4495, 0.7083], ["Cl", "8f", 0.1225, 0.4905, 0.4565], ["Cl", "8f", 0.1744, 0.0161, 0.1501], ["Cl", "8f", 0.1899, 0.036, 0.4002], ["Cl", "8f", 0.2327, 0.2856, 0.2557]], "relaxed_in": "r²SCAN+rVV10", "starting_structure": "a measured one from the Crystallography Open Database"}, "ground_state": {"method": "r²SCAN+rVV10", "program": "dft", "energy_above_hull_meV_per_atom": 0, "band_gap_eV": 1.1, "magnetic_order": "none"}, "notes_on_the_results": {"notes": ["Spin–orbit coupling doesn't change the gap in r²SCAN on this structure, and so is taken not to change HSE06's."]}, "run_times": {"this_property": ["HSE06 single point with band energies (50 atoms, 4 k-points, bands at 3 k-points): 37 s on 32 vCPUs (AMD EPYC).", "r²SCAN single point, 2 runs (50 atoms): 13 s (8 k-points) and 26 s (32 k-points) on 16 vCPUs (AMD EPYC).", "r²SCAN single point with band energies, 2 runs (50 atoms, 8 k-points): 27 s (bands at 21 k-points) and 32 s (bands at 46 k-points) on 16 vCPUs (AMD EPYC).", "r²SCAN+SOC single point with band energies (50 atoms, 8 k-points, with a search for the band edges over many further k-points): 82 s on 16 vCPUs (AMD EPYC).", "Together these used 68 vCPU-minutes.", "Of these, the runs added for a study of the band edges with spin–orbit coupling (methods run: r²SCAN, r²SCAN+SOC) used 48 vCPU-minutes.", "A calculation may also rest on runs that weren't added for it."]}}